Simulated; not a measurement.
{"film": "amorphous InGaZnO₄ of low density (5.53 g/cm³)", "defect": "one H in an oxygen vacancy", "method": "Plane-wave PAW DFT in VASP 6.6.1, with the potentials In_d, Ga_d_GW, Zn, O and H, at 450 eV, in a periodic amorphous cell of about 72 metal atoms, made self-consistent at the one k-point (¼, ¼, ¼). Each run begins with a rough one in PBEsol, which in a charged cell gives a BRMIX warning, as it starts from neutral atoms. Every run is a single point at a structure that r²SCAN relaxed in our DFT code, in a cell that a learned potential had quenched. A defect's structure is a minimum from a search about one site. It needn't be the lowest there, nor its charge the stable one. The cell has one defect for about 100 O, and a uniform background cancels any charge. Its O are matched to the perfect film's by the least movement, which also names any vacant site, and a distance from the defect is from the nearest of that site and its H. r²SCAN and LAK are meta-GGAs, and HSE06 is a screened hybrid. A quadrupole coupling, as NMR sees it, is C_Q = eQV_zz/h, where V_zz is the largest principal value in size of the electric field gradient at the nucleus, with the atoms at rest and no spin. η is that tensor's asymmetry, from 0 to 1, and near 1 the sign of C_Q means little. Q is 2.85783 for ²H, −25.58 for ¹⁷O, 772 for ¹¹⁵In, 107 for ⁷¹Ga and 122 for ⁶⁷Zn, in mb (Pyykkö, Mol. Phys. 116, 1328, 2018), the last good to 8%. The cores are frozen, so their polarisation is left out. The atoms described are any H, any hydroxyl's O, the nearest metal to any H on metal and, where electrons are trapped, the nearby metal or pair of metals whose spheres gain most s electrons in r²SCAN. Beside an H, those must also match the metals that hold the electrons in our DFT code. If that leaves no O or no metal, the most changed one is added, which is that within 4 Å whose 1s level the defect moves most, up or down. In, Ga and Zn count as bonded to O within 2.65, 2.35 and 2.5 Å, and to H within 2.45, 2.2 and 2.25, and H to O within 1.3.", "film's_making": "The film is modelled by 8 cubic, periodic and stoichiometric cells of 168 atoms, with no surface and no hydrogen of their own. A learned potential cooled each from a melt, at 10 K/ps from 1,900 to 700 K, in a swollen box that it then released, which left it less dense, with wider voids. r²SCAN relaxed the cells to zero pressure, though a cube keeps a shear stress of about 1 GPa, and aged them: it put a vacancy (neutral, and +2) or a proton at each O, or a hydride beside each metal atom, relaxed, undid that and relaxed again, and kept any form that was over 0.04 eV lower with no O–O or metal–metal bond. A wider search can still find lower ones. A sputtered or ALD film isn't made so, and its structure may differ.", "known_errors": "Against PySCF's r²SCAN with all electrons in 11 small molecules, the gradients at In, Ga and Zn were on average 10 to 12% too small with the usual potentials, and 2 to 4% with semicore ones, which free the next s and p shells. With either they were about 4% too small at O, and 3% too large at H. In four cells of amorphous InGaZnO₄, semicore potentials raised In's by 10%, Ga's by 9% and Zn's by 4%. No value here is corrected for that. In five defects' cells with the usual potentials, a cutoff of 600 eV or four k-points moved an element's in r²SCAN by under 1% on average. No larger cell was tried, and no second code has repeated a film.", "lab_check": "Against seven measured couplings of Zn, Ga and O in crystalline oxides and hydroxides, r²SCAN's median miss was 20%, which misses our bar of 15%, LAK's 20% and HSE06's 18%. r²SCAN's were 20 to 26% too small at three Ga, 43% at the one Zn, and up to 17% too large at three O. With semicore potentials, which we tried afterwards, its median miss was 18%. We found none at In or H, or in a film.", "series": "Quadrupole couplings: single H atoms in oxygen vacancies in amorphous InGaZnO₄ of low density (5.53 g/cm³)", "cell": {"name": "cell 7, site 147", "atoms_with_no_defect": "In24 Ga24 Zn24 O96", "side_Å": 13.14, "film's_density_g/cm³": 5.53}, "charge": "−1", "hydrogen_is": "H on metal", "metals_about_the_vacant_site_in_the_perfect_film": "GaZn2", "atoms_within_4_Å_of_the_defect_or_described_below,_by_their_numbers_in_this_cell,_xyz_in_Å": "the vacant site: 0.44 0.40 -0.18; H 167: 0.00 0.00 0.00; Ga 24: -0.73 1.05 0.95; Zn 68: -0.77 -0.26 -1.75; Zn 64: 2.99 0.67 0.01; O 121: 0.48 2.22 1.65; O 94: 2.27 2.18 -0.71; O 100: -1.59 0.17 2.26; O 72: -2.49 -0.99 -0.85; O 114: 0.78 -1.47 2.32; In 10: -0.06 2.21 -2.36; O 112: 0.15 -2.91 -0.10; O 125: -2.16 2.04 0.07; Ga 39: 1.27 3.29 0.37; O 159: 3.38 -1.04 -0.74; O 79: -0.04 3.72 -0.80; O 123: -0.34 -1.76 -2.94; Ga 44: 1.21 -3.00 1.34; In 14: -2.16 -2.77 0.29; O 118: 3.48 0.03 1.78; Ga 27: 2.20 -0.58 3.00; In 1: -3.82 0.79 -0.35; O 89: 1.11 0.64 -4.06", "about_this_form": ["This form is a minimum in r²SCAN, but not in HSE06. Relaxing it in HSE06 in our DFT code led to another structure, with a move of 0.6 Å. All values here, HSE06's included, are at r²SCAN's structure.", "A wider search in r²SCAN has since found a lower form at this site and charge.", "In r²SCAN this form's highest filled level lies over the conduction edge or within 0.3 eV of it, so in a larger cell the band may take its electrons.", "Its H is bonded as at charge +1, and metals nearby trap the two further electrons. Except in Ga-rich films with no In, such forms nearly always lie over their site's form at +1 in HSE06, even with the Fermi level at the conduction edge.", "The film doesn't go back once this defect is undone, so its changes include a lasting rearrangement."], "nuclei": [{"nucleus": "²H of atom 167", "is": "an H on metal", "neighbours_(and_how_many_O_each_metal_has)": "Ga at 1.59 Å (3 O), Zn at 1.93 Å (2 O); nearest O at 2.77 and 2.80 Å", "C_Q_MHz": {"r²SCAN": 0.068, "LAK": 0.07, "HSE06": 0.069}, "η": {"r²SCAN": 0.27, "LAK": 0.27, "HSE06": 0.29}}, {"nucleus": "¹⁷O of atom 118", "is": "the most changed O within 4 Å", "neighbours_(and_how_many_O_each_metal_has)": "Ga at 1.87 Å (4 O), Zn at 1.95 Å (3 O), Zn at 2.05 Å (4 O), In at 2.38 Å (6 O)", "from_the_defect_Å": 3.64, "in_the_perfect_film": "Ga at 1.86 Å (4 O), Zn at 2.02 Å (4 O), Zn at 2.07 Å (4 O), In at 2.34 Å (5 O)", "moved_from_there_Å": 0.15, "in_the_perfect_film_in_r²SCAN": {"C_Q_MHz": 1.13, "η": 0.42}, "C_Q_MHz": {"r²SCAN": -1.73, "LAK": -1.63, "HSE06": -1.8}, "η": {"r²SCAN": 0.92, "LAK": 0.83, "HSE06": 0.97}}, {"nucleus": "⁷¹Ga of atom 24", "is": "the nearest metal to an H on metal", "neighbours": "O at 1.80, 1.82 and 1.95 Å; H at 1.59 Å; nearest metal Zn at 3.00 Å", "from_the_defect_Å": 1.59, "in_the_perfect_film": "O at 1.80, 1.82, 1.84 and 1.93 Å; nearest metal Ga at 2.98 Å", "moved_from_there_Å": 0.14, "in_the_perfect_film_in_r²SCAN": {"C_Q_MHz": 16.9, "η": 0.66}, "C_Q_MHz": {"r²SCAN": 17.6, "LAK": 17.6, "HSE06": 18.0}, "η": {"r²SCAN": 0.28, "LAK": 0.28, "HSE06": 0.26}}, {"nucleus": "¹¹⁵In of atom 10", "is": "a metal with a share of the trapped electrons", "neighbours": "O at 2.14, 2.18, 2.18 and 2.59 Å; nearest metal Zn at 2.64 Å", "from_the_defect_Å": 2.88, "in_the_perfect_film": "O at 2.07, 2.08, 2.08, 2.16 and 2.18 Å; nearest metal Ga at 2.94 Å", "moved_from_there_Å": 2.14, "s_electrons_gained_in_r²SCAN": 0.17, "in_the_perfect_film_in_r²SCAN": {"C_Q_MHz": 287, "η": 0.53}, "C_Q_MHz": {"r²SCAN": -335, "LAK": -345, "HSE06": -364}, "η": {"r²SCAN": 0.55, "LAK": 0.52, "HSE06": 0.52}}, {"nucleus": "⁶⁷Zn of atom 68", "is": "a metal with a share of the trapped electrons", "neighbours": "O at 1.97 and 2.07 Å; H at 1.93 Å; nearest metal In at 2.64 Å", "from_the_defect_Å": 1.93, "in_the_perfect_film": "O at 1.87, 1.92, 2.09 and 2.15 Å; nearest metal In at 3.03 Å", "moved_from_there_Å": 0.99, "s_electrons_gained_in_r²SCAN": 0.08, "in_the_perfect_film_in_r²SCAN": {"C_Q_MHz": -31.5, "η": 0.34}, "C_Q_MHz": {"r²SCAN": 27.2, "LAK": 28.0, "HSE06": 28.0}, "η": {"r²SCAN": 0.47, "LAK": 0.5, "HSE06": 0.52}}], "other_atoms_within_4_Å": {"columns": "the atom (and its neighbours), its distance from the defect in Å, C_Q in MHz in the perfect film in r²SCAN, the same here in r²SCAN, LAK and HSE06, and η here in r²SCAN", "rows": ["Zn 64 (3 O, was 4 O) 2.57 19.1 49.4 50.2 50.3 0.62", "O 121 (Ga2Zn) 2.57 4.07 4.26 3.94 4.47 0.86", "O 94 (GaZn2, was InGaZn2) 2.61 2.87 4.28 4.02 4.44 0.45", "O 100 (InGa2) 2.77 4.80 4.89 4.50 5.16 0.47", "O 72 (In2Zn2) 2.81 -2.17 -1.95 -1.80 -2.12 0.19", "O 114 (InGa2) 2.86 5.48 5.26 4.94 5.43 0.27", "O 112 (In2Ga, was In2GaZn) 2.91 -4.02 5.22 4.87 5.45 0.65", "O 125 (InGa2) 2.97 5.99 5.96 5.66 6.19 0.16", "Ga 39 (4 O) 3.05 15.0 -12.6 -12.8 -13.2 0.60", "O 159 (GaZn2) 3.32 5.07 -4.81 -4.38 -5.05 0.93", "O 79 (InGa2) 3.42 5.37 4.18 3.94 4.32 0.28", "O 123 (In3Zn) 3.44 -2.65 1.85 1.75 1.90 0.84", "Ga 44 (4 O) 3.51 -18.3 -20.4 -20.4 -21.3 0.42", "In 14 (5 O) 3.53 -227 -224 -222 -238 0.54", "Ga 27 (4 O) 3.76 12.2 -13.0 -13.0 -13.6 0.66", "In 1 (5 O) 3.92 132 160 157 169 0.48", "O 89 (In2GaZn, was InGaZn) 3.95 3.98 3.74 3.51 3.99 0.27"]}, "run_times": ["r²SCAN ground state, with core levels and field gradients, in VASP, 2 runs (168 atoms): 681 to 779 s each on 16 vCPUs (Intel Xeon).", "LAK ground state, with core levels and field gradients, in VASP (168 atoms): 783 s on 16 vCPUs (Intel Xeon).", "HSE06 ground state, with core levels and field gradients, in VASP (168 atoms): 3,195 s on 16 vCPUs (AMD EPYC)."]}